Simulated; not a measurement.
{"material": "amorphous TaYO₄ on SiGe₃", "family": "amorphous insulators on silicon, germanium and other cubic channels", "design": {"channel": "SiGe3", "host": "Ta", "guest": "Y", "share": 0.5, "nitrogen": 0}, "what": "one cell of amorphous TaYO₄", "formula": "Ta16Y16O64", "method": "Quenched from the melt with the learned potential PET-MAD, which also gave the vibrations, and relaxed with its cell in r²SCAN (our DFT code). The gap with vibrations is from one snapshot, so its difference from the gap at rest is noisy. A gap is at Γ. It passes over one filled level for every 20 anions, and up to as many empty ones that are spread over fewer than ten atoms. The optical permittivity is from r²SCAN in VASP.", "check_against_measurements": {"summary": "This method failed its check, against internal photoemission from one group on 12 channels and photoemission from seven groups on silicon. Between channels, a change in the insulator's conduction edge over the channel's valence edge was 0.68 eV off (root mean square), where 0.5 was allowed and predicting no change gives 0.70. A change of insulator was 0.69 eV off for electrons, against 0.64, and 0.87 for holes, against 0.92. Without silica, both were about twice as far off as predicting no change. Against internal photoemission, the conduction edges of insulators other than silica lay 0.5 eV too low on silicon, on average, and 0.5 eV too high on germanium. Barriers for holes were 0.7 eV too high on average, and Al₂O₃'s and HfO₂'s on silicon 0.9 to 2.3 eV too high. Nine of the alloy channels weren't compared, SiGe among them. The channel's gap, which the barrier for electrons subtracts, is unchecked, as are the density, the permittivity and the bonds.", "properties": {}}, "caveats": ["By our own rule, a cell is partly crystallised if its cations' strongest Bragg peak is over half a perfect crystal's. Glassy ones have 0.15 to 0.4 of it, and some lie between.", "The hybrid's gaps of these glasses can miss those of real films by about 2 eV either way. Silica's is 9.9 eV against a measured 8.9 (Afanas'ev and Stesmans, 2000)."], "quench_ps": 13.8, "partly_crystallised": false, "density_g_cm3": 6.509, "optical_permittivity_zz": 3.831, "gap_ev": {"r2scan": 4.543, "hse06": 5.634, "dielectric_dependent_pbe0": 6.503, "dielectric_dependent_pbe0_with_vibrations": 6.174}, "cations": {"Ta": {"anions_around": 5.562, "median_bond_angstrom": 1.957}, "Y": {"anions_around": 7.25, "median_bond_angstrom": 2.336}}, "largest_force_left_ev_angstrom": 0.061, "structure_from_learned_potential": {"lattice_angstrom": [[11.19, 0.0, 0.0], [0.0, 11.19, 0.0], [0.0, 0.0, 11.19]], "sites_fractional": [["Ta", 0.2244, 0.2373, 0.8417], ["O", 0.2078, 0.8435, 0.9028], ["Ta", 0.7431, 0.5046, 0.8213], ["O", 0.443, 0.5729, 0.5033], ["O", 0.4852, 0.9282, 0.4267], ["O", 0.6519, 0.6132, 0.6605], ["Ta", 0.9749, 0.5395, 0.4421], ["Ta", 0.1297, 0.9947, 0.3092], ["Y", 0.0227, 0.456, 0.7687], ["Ta", 0.6127, 0.2312, 0.4206], ["Y", 0.405, 0.7421, 0.405], ["Y", 0.8543, 0.0102, 0.4252], ["Y", 0.0797, 0.9841, 0.9611], ["O", 0.876, 0.6001, 0.7545], ["O", 0.9664, 0.8873, 0.8179], ["O", 0.1672, 0.1614, 0.0176], ["O", 0.3169, 0.5028, 0.2369], ["O", 0.27, 0.3644, 0.4453], ["Ta", 0.5189, 0.668, 0.7626], ["O", 0.0182, 0.632, 0.3089], ["O", 0.546, 0.0052, 0.8041], ["O", 0.9698, 0.3961, 0.36], ["O", 0.0688, 0.4553, 0.5666], ["O", 0.3996, 0.5621, 0.7532], ["O", 0.0008, 0.6979, 0.5556], ["O", 0.3808, 0.2285, 0.9035], ["Ta", 0.3543, 0.3605, 0.2989], ["O", 0.4698, 0.7759, 0.8987], ["O", 0.7736, 0.9128, 0.6689], ["Y", 0.792, 0.1338, 0.123], ["O", 0.1333, 0.3669, 0.9304], ["O", 0.9447, 0.2617, 0.1081], ["O", 0.925, 0.171, 0.5433], ["O", 0.4501, 0.2738, 0.17], ["O", 0.2505, 0.8869, 0.4165], ["Ta", 0.1358, 0.7963, 0.5245], ["O", 0.1948, 0.1031, 0.4645], ["O", 0.7388, 0.471, 0.2231], ["O", 0.3992, 0.9804, 0.9909], ["O", 0.7139, 0.8522, 0.9078], ["Y", 0.0876, 0.2676, 0.4465], ["O", 0.7679, 0.1274, 0.7805], ["O", 0.3407, 0.7386, 0.2249], ["O", 0.8885, 0.0397, 0.9741], ["Ta", 0.1685, 0.6836, 0.913], ["O", 0.1549, 0.5977, 0.7699], ["O", 0.294, 0.047, 0.2677], ["Ta", 0.3565, 0.043, 0.4505], ["O", 0.2044, 0.8478, 0.6598], ["O", 0.2346, 0.334, 0.7088], ["Y", 0.3444, 0.1299, 0.1006], ["O", 0.6604, 0.3463, 0.523], ["O", 0.008, 0.1114, 0.314], ["O", 0.7667, 0.9783, 0.2506], ["O", 0.5317, 0.4965, 0.0873], ["O", 0.846, 0.4749, 0.9493], ["O", 0.5285, 0.3944, 0.3353], ["Ta", 0.5589, 0.9233, 0.9708], ["O", 0.2229, 0.6612, 0.4757], ["O", 0.1028, 0.931, 0.1593], ["O", 0.0154, 0.2363, 0.7755], ["O", 0.6436, 0.3703, 0.8013], ["Y", 0.8895, 0.5549, 0.1309], ["O", 0.6962, 0.2303, 0.2772], ["Y", 0.8192, 0.7235, 0.6158], ["Y", 0.1787, 0.6403, 0.1942], ["Y", 0.6218, 0.5313, 0.4538], ["O", 0.68, 0.0974, 0.4968], ["Ta", 0.6127, 0.3792, 0.164], ["O", 0.3966, 0.044, 0.6129], ["O", 0.846, 0.3853, 0.6945], ["Ta", 0.6988, 0.8143, 0.2684], ["O", 0.0446, 0.6775, 0.0219], ["Ta", 0.0953, 0.3152, 0.0945], ["Ta", 0.8762, 0.2248, 0.6932], ["O", 0.8068, 0.7254, 0.1911], ["O", 0.0744, 0.4738, 0.1376], ["Y", 0.3423, 0.9355, 0.78], ["O", 0.7499, 0.8343, 0.4364], ["O", 0.4783, 0.7999, 0.6603], ["O", 0.4439, 0.1885, 0.4098], ["O", 0.2836, 0.6223, 0.0126], ["O", 0.2113, 0.2777, 0.2227], ["O", 0.6768, 0.2854, 0.0406], ["Y", 0.4631, 0.6732, 0.092], ["O", 0.0277, 0.9034, 0.4265], ["O", 0.8162, 0.5747, 0.4757], ["O", 0.5831, 0.8399, 0.1238], ["Y", 0.2829, 0.5044, 0.5983], ["Y", 0.584, 0.2089, 0.8781], ["Ta", 0.8204, 0.9561, 0.8363], ["O", 0.6305, 0.6104, 0.8894], ["O", 0.6324, 0.0662, 0.0199], ["O", 0.5834, 0.693, 0.3198], ["O", 0.2008, 0.0744, 0.8056], ["Y", 0.587, 0.9554, 0.6054]]}, "structure_after_r2scan": {"lattice_angstrom": [[11.341, 0.183, -0.093], [0.183, 11.207, -0.165], [-0.093, -0.165, 10.728]], "sites_fractional": [["Ta", 0.2167, 0.215, 0.832], ["O", 0.2692, 0.8633, 0.9301], ["Ta", 0.7364, 0.4886, 0.8457], ["O", 0.4711, 0.5753, 0.5562], ["O", 0.4695, 0.9329, 0.4127], ["O", 0.6504, 0.7164, 0.627], ["Ta", 0.9828, 0.5569, 0.456], ["Ta", 0.1122, 0.9868, 0.3186], ["Y", 0.0082, 0.4637, 0.7841], ["Ta", 0.6004, 0.2268, 0.4239], ["Y", 0.3961, 0.7464, 0.413], ["Y", 0.8433, 0.0024, 0.4389], ["Y", 0.0875, 0.9355, 0.9647], ["O", 0.8599, 0.6045, 0.8199], ["O", 0.963, 0.8811, 0.8078], ["O", 0.1721, 0.1543, 0.0161], ["O", 0.3308, 0.5232, 0.2482], ["O", 0.2659, 0.3803, 0.4517], ["Ta", 0.5046, 0.6731, 0.7068], ["O", 0.0321, 0.6327, 0.3149], ["O", 0.5594, 0.9981, 0.7809], ["O", 0.9713, 0.4073, 0.3718], ["O", 0.0701, 0.47, 0.5825], ["O", 0.3602, 0.6144, 0.7683], ["O", 0.0046, 0.7067, 0.578], ["O", 0.3748, 0.1993, 0.883], ["Ta", 0.3491, 0.3742, 0.3045], ["O", 0.4918, 0.7901, 0.8666], ["O", 0.7996, 0.9388, 0.6471], ["Y", 0.8199, 0.1205, 0.1295], ["O", 0.1126, 0.343, 0.9138], ["O", 0.9456, 0.2815, 0.1298], ["O", 0.8762, 0.1891, 0.5118], ["O", 0.4497, 0.2828, 0.1627], ["O", 0.2441, 0.8925, 0.447], ["Ta", 0.1399, 0.7976, 0.5529], ["O", 0.1756, 0.1157, 0.4547], ["O", 0.7204, 0.4466, 0.2648], ["O", 0.4779, 0.0159, 0.0067], ["O", 0.7379, 0.8398, 0.8595], ["Y", 0.0699, 0.2752, 0.5113], ["O", 0.7768, 0.1411, 0.7696], ["O", 0.3304, 0.7529, 0.2287], ["O", 0.9268, 0.0515, 0.9692], ["Ta", 0.2288, 0.6984, 0.8783], ["O", 0.1466, 0.5843, 0.7742], ["O", 0.2703, 0.0362, 0.2599], ["Ta", 0.3454, 0.0502, 0.4457], ["O", 0.2021, 0.8196, 0.7097], ["O", 0.2182, 0.3118, 0.692], ["Y", 0.3471, 0.1267, 0.1067], ["O", 0.6775, 0.3369, 0.5328], ["O", 0.9772, 0.0803, 0.287], ["O", 0.7716, 0.9537, 0.2335], ["O", 0.551, 0.4897, 0.0758], ["O", 0.807, 0.4578, 0.9976], ["O", 0.5225, 0.3913, 0.3524], ["Ta", 0.5927, 0.8995, 0.9495], ["O", 0.2294, 0.663, 0.4992], ["O", 0.1002, 0.8819, 0.1803], ["O", 0.9749, 0.2733, 0.7035], ["O", 0.6673, 0.3368, 0.7925], ["Y", 0.8872, 0.4984, 0.1827], ["O", 0.6825, 0.2043, 0.2807], ["Y", 0.8381, 0.741, 0.6809], ["Y", 0.1657, 0.6721, 0.167], ["Y", 0.6444, 0.5368, 0.4442], ["O", 0.653, 0.0924, 0.5062], ["Ta", 0.6047, 0.3633, 0.1647], ["O", 0.3788, 0.0654, 0.6122], ["O", 0.8256, 0.4353, 0.6922], ["Ta", 0.7034, 0.8004, 0.2605], ["O", 0.0933, 0.7288, 0.9767], ["Ta", 0.0968, 0.3143, 0.0905], ["Ta", 0.811, 0.265, 0.6577], ["O", 0.8093, 0.6868, 0.2113], ["O", 0.0778, 0.4802, 0.1147], ["Y", 0.3592, 0.9518, 0.7772], ["O", 0.7274, 0.8416, 0.432], ["O", 0.4368, 0.8157, 0.6309], ["O", 0.4322, 0.1893, 0.3958], ["O", 0.3, 0.6188, 0.0106], ["O", 0.2244, 0.2904, 0.2109], ["O", 0.6748, 0.2567, 0.0484], ["Y", 0.4619, 0.6629, 0.1151], ["O", 0.0255, 0.9091, 0.4534], ["O", 0.8246, 0.5898, 0.4874], ["O", 0.6001, 0.8118, 0.1037], ["Y", 0.2681, 0.4997, 0.6241], ["Y", 0.5896, 0.1787, 0.8766], ["Ta", 0.829, 0.9817, 0.8323], ["O", 0.6007, 0.5854, 0.8307], ["O", 0.7068, 0.033, 0.9722], ["O", 0.5711, 0.6865, 0.314], ["O", 0.1814, 0.0616, 0.7854], ["Y", 0.5999, 0.9209, 0.5854]]}, "run_times": ["r²SCAN and HSE06 on the channel's crystal in our DFT code (8 atoms): 227 s on 16 vCPUs (AMD EPYC).", "melt, quench and vibrations of the glass with PET-MAD, 6 runs (96 atoms): 1,339 to 1,531 s each on 4 vCPUs (AMD EPYC).", "r²SCAN relaxation of the glass in our DFT code, 6 runs (96 atoms): 94 to 526 s each on 16 vCPUs (AMD EPYC, Intel Xeon).", "levels of the glass in our DFT code, once with HSE06 and twice with dielectric-dependent PBE0, 6 runs (96 atoms): 187 to 313 s each on 16 vCPUs (AMD EPYC, Intel Xeon).", "melt and quench of the insulator on the channel with PET-MAD, 10 runs (218 atoms): 567 to 1,190 s each on 16 vCPUs (AMD EPYC, Intel Xeon).", "r²SCAN relaxation of the stack in our DFT code, 10 runs (218 atoms): 176 to 530 s each on 16 vCPUs (AMD EPYC, Intel Xeon)."]}